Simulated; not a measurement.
{"formula": "Na3BiSc2Se6", "space_group": "C2/m", "property": "electric field gradients and quadrupole couplings", "method": {"name": "r²SCAN", "program": "dft", "known_error": "In our tests on 74 crystals, 83 quadrupole couplings of various elements lay typically 10% from the measured ones, and within 25% four times in five, though small ones can be far off."}, "notes": ["The gradients are for atoms at rest. Vzz is the tensor's principal value of largest size. A coupling is the size of eQVzz/h, for the isotope's tabulated quadrupole moment Q (Stone, IAEA, INDC(NDS)-0833, 2021, and for Bi arXiv:2503.19488). A site's number counts its element's sites in the structure's order. The gradients are calculated with harder PAW data than usual, which can change the gradients at elements other than Bi by about a tenth.", "Spin–orbit coupling is left out, which can move the gradients at and beside Bi. In our tests it moved some heavy elements' by next to nothing, and Bi's in Bi₂Se₃ by over half."], "caution": "The crystal's structure or ground state is in some doubt; see the notes after the results.", "structure": {"cell": {"a": 6.986, "b": 12.108, "c": 7.294, "beta": 108.76}, "sites": [["Na", "2a", 0, 0, 0], ["Na", "4g", 0, 0.3394, 0], ["Bi", "2d", 0, 0.5, 0.5], ["Sc", "4h", 0, 0.1677, 0.5], ["Se", "4i", 0.223, 0, 0.7242], ["Se", "8j", 0.2487, 0.1759, 0.2753]], "relaxed_in": "r²SCAN", "starting_structure": "a calculated one from the Alexandria database"}, "values": {"sites": {"Na1": {"Vzz_1e21_V_per_m2": -0.38, "asymmetry": 0.17, "isotope": "23Na", "quadrupole_coupling_size_MHz": 0.953, "highest_NQR_line_MHz": 0.479}, "Na2": {"Vzz_1e21_V_per_m2": -0.24, "asymmetry": 0.74, "isotope": "23Na", "quadrupole_coupling_size_MHz": 0.607, "highest_NQR_line_MHz": 0.33}, "Bi": {"Vzz_1e21_V_per_m2": -6.63, "asymmetry": 0.13, "Vzz_axis": "at 55° to its shortest bond (to Se)", "isotope": "209Bi", "quadrupole_coupling_size_MHz": 67.6, "highest_NQR_line_MHz": 11.3}, "Sc": {"Vzz_1e21_V_per_m2": 0.099, "asymmetry": 0.7, "isotope": "45Sc", "quadrupole_coupling_size_MHz": 0.528, "highest_NQR_line_MHz": 0.107}, "Se1": {"Vzz_1e21_V_per_m2": 10.0, "asymmetry": 0.01}, "Se2": {"Vzz_1e21_V_per_m2": 10.4, "asymmetry": 0.06}}}, "ground_state": {"method": "r²SCAN", "program": "dft", "energy_above_hull_meV_per_atom": 10, "magnetic_order": "none"}, "notes_on_the_results": {"notes": ["By Löwdin's projections, Bi's p orbital along the axis of Vzz holds 0.77 electrons, and the two across it 0.73 each on average. These counts move charge from anions to cations, so they compare only between sites with like neighbours, and to about 0.03 electron. In our tests an imbalance of under 0.2 electron followed the gradient poorly.", "The remaining notes are on the crystal's structure and ground state.", "Spin–orbit coupling narrows the gap in r²SCAN little, if at all. In our tests on such compounds of Pb, Bi or Po, that gap was typically 20 to 30% narrower than HSE06's, which may itself be too wide."]}, "run_times": {"this_property": ["r²SCAN single point with electric field gradients (12 atoms, 135 k-points, 800 eV cutoff): 1.7 min on 4 vCPUs (Intel Xeon).", "r²SCAN single point (12 atoms, 135 k-points): 68 s on 4 vCPUs (Intel Xeon).", "Together these used 11 vCPU-minutes."]}}